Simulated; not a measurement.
{"formula": "Au5Bi2Sb2", "space_group": "C2/m", "property": "Mössbauer parameters", "of": {"nucleus": "121Sb"}, "method": {"name": "r²SCAN+rVV10", "program": "dft", "known_error": "In our tests its isomer shifts missed 16 measured ones by 0.5 mm/s on average, and its quadrupole couplings missed 83 measured ones of various elements, three of them Sb's, by 10% in the median."}, "notes": ["The parameters are for atoms at rest. Velocities are for the γ ray of 37.13 keV. The coupling is eQVzz, for the ground level's tabulated quadrupole moment Q of −543 mb (Stone, IAEA, INDC(NDS)-0833, 2021).", "The isomer shift is against InSb, from the density at the nucleus by a straight line that is fitted to the measured shifts of 16 sites. In our tests that line put InSb itself at +0.47 mm/s, and not at zero. How well it ranks similar crystals hasn't been tested.", "Spin–orbit coupling is left out, which can move the gradients at and beside Au, Bi and Sb. In our tests it moved some heavy elements' by next to nothing, and Bi's in Bi₂Se₃ by over half."], "caution": "The crystal's structure or ground state is in some doubt; see the notes after the results.", "values": {"sites": {"Sb": {"isomer_shift_mm_per_s": -1.7, "quadrupole_coupling_mm_per_s": 5.32, "Vzz_1e21_V_per_m2": -12.1, "asymmetry": 0.2, "Vzz_axis": "along b"}}}, "structure": {"cell": {"a": 13.434, "b": 4.267, "c": 8.025, "beta": 108.07}, "sites": [["Au", "2a", 0, 0, 0], ["Au", "4i", 0.1725, 0, 0.7303], ["Au", "4i", 0.3215, 0, 0.5287], ["Bi", "4i", 0.3549, 0, 1.0251], ["Sb", "4i", 0.0556, 0, 0.3571]], "relaxed_in": "r²SCAN+rVV10", "starting_structure": "a calculated one from the Alexandria database"}, "ground_state": {"method": "r²SCAN+rVV10", "program": "dft", "energy_above_hull_meV_per_atom": 89, "magnetic_order": "none"}, "notes_on_the_results": {"notes": ["By Löwdin's projections, Sb's valence shell holds 1.81 s and 3.46 p electrons, of which the p orbital along the axis of Vzz holds 1.22 electrons, and the two across it 1.12 each on average. These counts move charge from anions to cations, so they compare only between sites with like neighbours, and to about 0.03 electron. In our tests an imbalance of under 0.2 electron followed the gradient poorly. In a few test crystals an s electron was worth about −19 mm/s of shift, and a p electron +1.", "The remaining notes are on the crystal's structure and ground state.", "The crystal's relaxation moved far from the starting structure."]}, "run_times": {"this_property": ["r²SCAN+rVV10 single point with electric field gradients, 2 runs (9 atoms): 27 s (972 k-points) and 38 s (1,920 k-points) on 16 vCPUs (AMD EPYC).", "r²SCAN+rVV10 single point (9 atoms, 450 k-points): 25 s on 16 vCPUs (AMD EPYC).", "Together these used 24 vCPU-minutes."]}}